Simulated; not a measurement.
{"formula": "CoP3", "space_group": "Im-3", "property": "the elastic constants, and the bulk, shear and Young's moduli", "method": {"name": "small strains, starting from the crystal as relaxed in PBE", "program": "our DFT code", "run_in": "PBE", "as_run": ["Our DFT code strained the relaxed crystal, in PBE."], "in_general": "The cell is strained slightly along each independent direction, its atoms are relaxed, and the elastic constants are read from the stresses, in the ground state's own method and magnetic order. The moduli are Hill's means for a dense polycrystal at 0 K. They say how a perfect crystal gives at first, and nothing of when it yields or breaks. Our DFT code, VASP or ABINIT gives the forces and stresses, and our own scripts fit the constants to them. Outside our DFT code they also relax the atoms, and they correct VASP's stress for its cutoff."}, "notes": ["Our DFT code strained the relaxed crystal, in PBE."], "values": {"bulk_modulus_in_GPa": 150, "shear_modulus_in_GPa": 117, "Young's_modulus_in_GPa": 278}, "structure": {"cell": {"a": 7.723}, "sites": [["Co", "8c", 0.25, 0.25, 0.25], ["P", "24g", 0, 0.1462, 0.348]], "relaxed_in": "PBE", "starting_structure": "a measured one from the Crystallography Open Database"}, "notes_on_the_results": {"notes": ["Elastic constants in GPa (atoms relaxed under strains of about 2%): C₁₁ = 316, C₁₂ = 66.8, C₄₄ = 112.", "A polycrystal, by Hill's mean: bulk modulus 150 GPa, shear modulus 117 GPa, Young's modulus 278 GPa, Poisson's ratio 0.19."]}, "run_times": {"this_calculation": ["Our DFT code, PBE relaxation in a fixed cell for the elastic constants, 2 runs (16 atoms, 10×10×10 k-mesh, 5 steps): 70 to 74 s each on 16 vCPUs (AMD EPYC)."]}}